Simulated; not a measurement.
{"formula": "C14H11ClN4O2S", "space_group": "P-1", "property": "electric field gradients and quadrupole couplings", "method": {"name": "r²SCAN+rVV10", "program": "dft", "known_error": "In our tests on 74 crystals, 83 quadrupole couplings of various elements lay typically 10% from the measured ones, and within 25% four times in five, though small ones can be far off."}, "notes": ["The gradients are for atoms at rest. Vzz is the tensor's principal value of largest size. A coupling is the size of eQVzz/h, for the isotope's tabulated quadrupole moment Q (Stone, IAEA, INDC(NDS)-0833, 2021). A site's number counts its element's sites in the structure's order.", "Our tests had no ²H, and no ¹⁴N in a molecule. Where water or a CH₃, NH₃ or NH₄ group turns, a measured coupling is an average, and can be far smaller.", "The remaining notes are on the crystal's structure and ground state.", "In a crystal of molecules, the gap in r²SCAN+rVV10 was typically 35 to 45% narrower than by G₀W₀ in our tests."], "caution": "Some of these results are doubtful; see the notes after them.", "structure": {"cell": {"a": 7.63, "b": 9.041, "c": 11.112, "alpha": 98.13, "beta": 94.86, "gamma": 115.12}, "sites": [["C", "2i", 0.0477, 0.0287, 0.2821], ["C", "2i", 0.0843, 0.2685, 0.431], ["C", "2i", 0.1123, 0.8101, 0.5614], ["C", "2i", 0.1484, 0.051, 0.7085], ["C", "2i", 0.1505, 0.5558, 0.8627], ["C", "2i", 0.165, 0.1881, 0.3522], ["C", "2i", 0.1515, 0.7075, 0.8601], ["C", "2i", 0.2324, 0.9721, 0.6302], ["C", "2i", 0.2302, 0.5248, 0.9707], ["C", "2i", 0.2348, 0.8355, 0.9651], ["C", "2i", 0.3061, 0.3561, 0.0772], ["C", "2i", 0.3089, 0.6553, 0.0772], ["C", "2i", 0.3128, 0.8115, 0.0723], ["C", "2i", 0.3766, 0.4837, 0.1856], ["H", "2i", 0.1097, 0.967, 0.2205], ["H", "2i", 0.0924, 0.729, 0.776], ["H", "2i", 0.1776, 0.7471, 0.5035], ["H", "2i", 0.1751, 0.393, 0.4842], ["H", "2i", 0.2382, 0.1747, 0.763], ["H", "2i", 0.2368, 0.9551, 0.9598], ["H", "2i", 0.3129, 0.2391, 0.079], ["H", "2i", 0.3777, 0.9104, 0.1531], ["H", "2i", 0.5094, 0.161, 0.6787], ["H", "2i", 0.4906, 0.9807, 0.5894], ["H", "2i", 0.484, 0.5603, 0.3701], ["O", "2i", 0.4552, 0.1862, 0.249], ["O", "2i", 0.4704, 0.6559, 0.5367], ["N", "2i", 0.2345, 0.3769, 0.9732], ["N", "2i", 0.3795, 0.6297, 0.1844], ["N", "2i", 0.4246, 0.0517, 0.619], ["N", "2i", 0.4531, 0.4655, 0.2973], ["S", "2i", 0.4124, 0.2877, 0.3421], ["Cl", "2i", 0.0539, 0.4016, 0.7316]], "relaxed_in": "r²SCAN+rVV10", "starting_structure": "a measured one from the Crystallography Open Database"}, "values": {"sites": {"C1": {"Vzz_1e21_V_per_m2": 3.3, "asymmetry": 0.26}, "C2": {"Vzz_1e21_V_per_m2": 3.12, "asymmetry": 0.23}, "C3": {"Vzz_1e21_V_per_m2": 1.88, "asymmetry": 0.29}, "C4": {"Vzz_1e21_V_per_m2": 1.98, "asymmetry": 0.27}, "C5": {"Vzz_1e21_V_per_m2": -3.38, "asymmetry": 0.68}, "C6": {"Vzz_1e21_V_per_m2": 1.82, "asymmetry": 0.78}, "C7": {"Vzz_1e21_V_per_m2": 2.72, "asymmetry": 0.2}, "C8": {"Vzz_1e21_V_per_m2": 3.23, "asymmetry": 0.84}, "C9": {"Vzz_1e21_V_per_m2": 1.6, "asymmetry": 0.91}, "C10": {"Vzz_1e21_V_per_m2": 3.24, "asymmetry": 0.2}, "C11": {"Vzz_1e21_V_per_m2": 2.45, "asymmetry": 0.67}, "C12": {"Vzz_1e21_V_per_m2": 2.41, "asymmetry": 0.99}, "C13": {"Vzz_1e21_V_per_m2": 2.68, "asymmetry": 0.32}, "C14": {"Vzz_1e21_V_per_m2": -2.39, "asymmetry": 0.7}, "H1": {"Vzz_1e21_V_per_m2": 2.85, "asymmetry": 0.04, "isotope": "2H", "quadrupole_coupling_size_MHz": 0.197, "highest_NQR_line_MHz": 0.15}, "H2": {"Vzz_1e21_V_per_m2": 2.87, "asymmetry": 0.07, "isotope": "2H", "quadrupole_coupling_size_MHz": 0.199, "highest_NQR_line_MHz": 0.152}, "H3": {"Vzz_1e21_V_per_m2": 2.84, "asymmetry": 0.09, "isotope": "2H", "quadrupole_coupling_size_MHz": 0.196, "highest_NQR_line_MHz": 0.152}, "H4": {"Vzz_1e21_V_per_m2": 2.77, "asymmetry": 0.07, "isotope": "2H", "quadrupole_coupling_size_MHz": 0.192, "highest_NQR_line_MHz": 0.147}, "H5": {"Vzz_1e21_V_per_m2": 2.83, "asymmetry": 0.07, "isotope": "2H", "quadrupole_coupling_size_MHz": 0.195, "highest_NQR_line_MHz": 0.15}, "H6": {"Vzz_1e21_V_per_m2": 2.89, "asymmetry": 0.05, "isotope": "2H", "quadrupole_coupling_size_MHz": 0.199, "highest_NQR_line_MHz": 0.152}, "H7": {"Vzz_1e21_V_per_m2": 2.78, "asymmetry": 0.08, "isotope": "2H", "quadrupole_coupling_size_MHz": 0.192, "highest_NQR_line_MHz": 0.148}, "H8": {"Vzz_1e21_V_per_m2": 2.81, "asymmetry": 0.06, "isotope": "2H", "quadrupole_coupling_size_MHz": 0.194, "highest_NQR_line_MHz": 0.149}, "H9": {"Vzz_1e21_V_per_m2": 3.21, "asymmetry": 0.18, "isotope": "2H", "quadrupole_coupling_size_MHz": 0.222, "highest_NQR_line_MHz": 0.176}, "H10": {"Vzz_1e21_V_per_m2": 3.71, "asymmetry": 0.17, "isotope": "2H", "quadrupole_coupling_size_MHz": 0.256, "highest_NQR_line_MHz": 0.203}, "H11": {"Vzz_1e21_V_per_m2": 3.14, "asymmetry": 0.2, "isotope": "2H", "quadrupole_coupling_size_MHz": 0.217, "highest_NQR_line_MHz": 0.174}, "O1": {"Vzz_1e21_V_per_m2": 11.6, "asymmetry": 0.22, "isotope": "17O", "quadrupole_coupling_size_MHz": 7.16, "highest_NQR_line_MHz": 2.13}, "O2": {"Vzz_1e21_V_per_m2": 12.2, "asymmetry": 0.21, "isotope": "17O", "quadrupole_coupling_size_MHz": 7.55, "highest_NQR_line_MHz": 2.24}, "N1": {"Vzz_1e21_V_per_m2": -10.6, "asymmetry": 0.43, "isotope": "14N", "quadrupole_coupling_size_MHz": 5.22, "highest_NQR_line_MHz": 4.47}, "N2": {"Vzz_1e21_V_per_m2": -8.31, "asymmetry": 0.07, "isotope": "14N", "quadrupole_coupling_size_MHz": 4.11, "highest_NQR_line_MHz": 3.15}, "N3": {"Vzz_1e21_V_per_m2": -8.23, "asymmetry": 0.27, "isotope": "14N", "quadrupole_coupling_size_MHz": 4.07, "highest_NQR_line_MHz": 3.32}, "N4": {"Vzz_1e21_V_per_m2": -9.25, "asymmetry": 0.31, "isotope": "14N", "quadrupole_coupling_size_MHz": 4.57, "highest_NQR_line_MHz": 3.79}, "S": {"Vzz_1e21_V_per_m2": 6.11, "asymmetry": 0.31, "isotope": "33S", "quadrupole_coupling_size_MHz": 10.3, "highest_NQR_line_MHz": 5.21}, "Cl": {"Vzz_1e21_V_per_m2": 35.5, "asymmetry": 0.15, "Vzz_axis": "towards a neighbouring C", "isotope": "35Cl", "quadrupole_coupling_size_MHz": 70.2, "highest_NQR_line_MHz": 35.2}}}, "ground_state": {"method": "r²SCAN+rVV10", "program": "dft", "energy_above_hull_meV_per_atom": 272, "magnetic_order": "none"}, "notes_on_the_results": {"notes": ["By Löwdin's projections, Cl's p orbital along the axis of Vzz holds 1.27 electrons, and the two across it 1.93 each on average. These counts move charge from anions to cations, so they compare only between sites with like neighbours, and to about 0.03 electron. In our tests such counts followed large changes of a gradient, but not always those of about 10%.", "Where the asymmetry is near 1, Vzz's sign and axis say little.", "The remaining notes are on the crystal's structure and ground state.", "Its volume ends 6% smaller than in the measured structure from which it began. The calculation leaves out thermal and zero-point expansion."]}, "run_times": {"this_property": ["r²SCAN+rVV10 single point with electric field gradients (66 atoms, 60 k-points): 43 s on 16 vCPUs (Intel Xeon).", "r²SCAN+rVV10 single point (66 atoms, 60 k-points): 30 s on 16 vCPUs (AMD EPYC).", "Together these used 19 vCPU-minutes."]}}